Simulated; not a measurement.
{"material": "amorphous Mg₀.₈Si₀.₂O₁.₂ on 4H-SiC", "family": "amorphous insulators on GaN and silicon carbide", "design": {"channel": "4H-SiC", "host": "Mg", "guest": "Si", "share": 0.2, "nitrogen": 0}, "what": "band alignment of amorphous Mg₀.₈Si₀.₂O₁.₂ on 4H-SiC(0001)", "method": "The line-up is the mean of 10 stacks in r²SCAN, and the insulator's edges are the median of 6 vibrating cells in dielectric-dependent PBE0. All were quenched with the learned potential PET-MAD. The channel's edges are HSE06's, with spin–orbit coupling. The code is our DFT code, but for the channel's lattice and spin–orbit shift and the permittivity, which are VASP's. The interfaces are abrupt, with no interlayer. A stack has a gap if r²SCAN gives it over 0.3 eV at its one k-point. The others are averaged in, and the barriers are unsound if they are the majority. The optical permittivity is from r²SCAN in VASP.", "check_against_measurements": {"summary": "Barriers for holes were compared with 18 photoemission values from three groups, mostly of simple oxides on GaN. A change of insulator within one group's values was 0.63 eV off, against 1.03 eV for predicting no change, but among the metal oxides alone it was hardly better than predicting no change. Barriers for electrons failed the same check (1.6 eV off, no better than no change), and oxynitrides, the interface's own dipole and the other properties are unchecked.", "properties": {"barrier for holes": {"bar": "missed, with an error in a change of 0.63 eV, where 0.5 was allowed and predicting no change gives 1.03", "least_change_taken_as_resolved": "0.65 eV"}}, "failed": {"barrier for electrons": "an error in a change of 1.63 eV, against a bar of 0.50 and 1.60 for predicting no change"}}, "known_limit": "Against 12 measured cases on GaN and SiC, ten of this method's conduction edges were within about 0.8 eV, as often high as low. MgO's was about 3 eV too low, and that of an oxide of Al and Ti 1.5 eV too high. So a change in the barrier for electrons between insulators was no better than predicting none.", "caveats": ["By our own rule, a cell is partly crystallised if its cations' strongest Bragg peak is over half a perfect crystal's. Glassy ones have 0.15 to 0.4 of it, and some lie between.", "The hybrid's gaps of these glasses can miss those of real films by about 2 eV either way. Silica's is 9.9 eV against a measured 8.9 (Afanas'ev and Stesmans, 2000), and MgO's barriers on GaN are 2.3 eV for holes and 0.1 for electrons, against a measured 1.2 and 2.8 (Supardan and colleagues, 2019)."], "why_null": "On GaN, this method put the conduction edge about 3 eV too low for MgO, and 1.5 eV too high for an oxide of Al and Ti, so it gives no barrier for electrons for insulators like those.", "percent_of_stacks_with_a_gap": 100.0, "channel_gap_ev": 3.137, "values": {"electron_barrier_ev": null, "hole_barrier_ev": 3.097, "insulator_gap_ev": 6.614, "density_g_cm3": 2.799, "optical_permittivity": 2.654}, "standard_errors_of_sampling": {"electron_barrier_ev": null, "hole_barrier_ev": 0.163, "insulator_gap_ev": 0.039, "density_g_cm3": 0.019, "optical_permittivity": 0.013}, "partly_crystallised_but_counted_with_the_rest": {"stacks": "0 of 10", "cells_of_the_glass": "0 of 6"}, "definitions": "The barrier for holes is the channel's valence edge less the insulator's, and that for electrons is the insulator's conduction edge less the channel's. By our own rule, the glass's valence edge passes over one filled level for every 20 anions, which in oxides usually puts it 0.2 to 0.7 eV under the highest, and with nitrogen can put it further. Its conduction edge passes over up to as many empty levels that are spread over fewer than ten atoms.", "run_times": ["r²SCAN and HSE06 on the channel's crystal in our DFT code (8 atoms): 8 s on 16 vCPUs (Intel Xeon).", "melt, quench and vibrations of the glass with PET-MAD, 6 runs (132 atoms): 2,830 to 3,625 s each on 4 vCPUs (AMD EPYC).", "r²SCAN relaxation of the glass in our DFT code, 6 runs (132 atoms): 139 to 285 s each on 16 vCPUs (AMD EPYC, Intel Xeon).", "levels of the glass in our DFT code, once with HSE06 and twice with dielectric-dependent PBE0, 6 runs (132 atoms): 309 to 537 s each on 16 vCPUs (AMD EPYC, Intel Xeon).", "melt and quench of the insulator on the channel with PET-MAD, 10 runs (301 atoms): 630 to 2,177 s each on 16 vCPUs (AMD EPYC, Intel Xeon).", "r²SCAN relaxation of the stack in our DFT code, 10 runs (397 atoms): 172 to 303 s each on 16 vCPUs (AMD EPYC, Intel Xeon)."]}